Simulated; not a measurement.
{"formula": "Cu2AuGe4", "space_group": "C2/m", "property": "relaxed structure and formation energy", "method": {"name": "r²SCAN", "program": "dft", "known_error": "On alloys and other crystals with few anions or none in our tests, it missed measured formation enthalpies by 0.05 eV per atom and volumes by 1.5% on average. Its competing phases and elements may have used any of our builds. Put on one zero, their energies agreed within 0.13 meV per atom in nine of ten, but about one magnetic run in fifty ended in another state."}, "notes": ["The values with spin–orbit coupling rest on a further run, with no atom moved. All the others leave it out.", "The hull is built from a list of measured and predicted phases of these elements, in the same method. Most of those were relaxed by a learned potential and then loosely by DFT, which in a few left the potential's cell as it was.", "In our tests the cohesive energies of 22 transition metals missed by 0.4 eV per atom on average, and a compound carries its elements' errors in proportion.", "The states at the Fermi level are averaged over about 0.1 eV.", "A label such as Ge1 counts that element's sites, in the structure's order.", "The formation energy is relative to fcc Cu, fcc Au and diamond Ge.", "Our list of phases has no other structure of this formula, so none was compared."], "structure": {"cell": {"a": 6.942, "b": 4.016, "c": 8.873, "beta": 104.65}, "sites": [["Cu", "4i", 0.1003, 0, 0.3037], ["Au", "2a", 0, 0, 0], ["Ge", "4i", 0.1998, 0, 0.5947], ["Ge", "4i", 0.3886, 0, 0.1656]], "relaxed_in": "r²SCAN", "before_relaxation": {"source": "a calculated one from the Alexandria database", "space_group": "C2/m", "cell": {"a": 7.137, "b": 4.016, "c": 9.069, "beta": 106.51}, "sites": [["Cu", "4i", 0.1, 0, 0.304], ["Au", "2a", 0, 0, 0], ["Ge", "4i", 0.1946, 0, 0.595], ["Ge", "4i", 0.383, 0, 0.1597]]}}, "values": {"formation_energy_eV_per_atom": 0.139, "energy_above_hull_meV_per_atom": 158, "cohesive_energy_eV_per_atom": 3.68, "band_gap_eV": 0.0, "states_at_fermi_level_per_eV_per_atom": 0.36, "unenhanced_sommerfeld_coefficient_mJ_per_K2_per_mol_of_atoms": 0.85, "density_g_per_cm3": 8.53, "volume_Å3_per_atom": 17.1, "magnetic_order": "none", "formation_energy_with_spin_orbit_eV_per_atom": 0.133, "band_gap_with_spin_orbit_eV": 0.0, "states_at_fermi_level_with_spin_orbit_per_eV_per_atom": 0.36, "dimensions_of_bonding": 3, "is_polar": false, "nearest_neighbours_Å": {"Cu–Ge": 2.47, "Cu–Au": 2.61}, "neighbours": {"Cu": "7 Ge at 2.47 to 2.60 Å and 1 Au at 2.61 Å", "Au": "2 Cu at 2.61 Å and 6 Ge (4 at 2.71 and 2 at 2.73 Å)", "Ge1": "4 Cu (1 at 2.47, 2 at 2.48 and 1 at 2.50 Å) and 6 Ge (2 at 2.82, 1 at 2.86 and 3 at 3.10 Å)", "Ge2": "3 Cu at 2.60 Å, 3 Au (2 at 2.71 and 1 at 2.73 Å) and 3 Ge at 3.10 Å"}, "lowest_mixture_of_other_formulas": [{"formula": "Ge", "share_of_atoms": 0.571}, {"formula": "Cu3Au", "space_group": "Pm-3m", "share_of_atoms": 0.286, "formation_energy_eV_per_atom": -0.041, "structure_is_from": "the Materials Project"}, {"formula": "CuAu", "space_group": "P4/mmm", "share_of_atoms": 0.143, "formation_energy_eV_per_atom": -0.055, "structure_is_from": "the Materials Project"}], "energy_above_that_mixture_meV_per_atom": 158}, "notes_on_the_results": {"notes": ["DFT reaches this structure both by itself and after a learned potential has taken the relaxation's first steps. No distortion of lower symmetry was looked for, except any that an order of spins or orbitals brings, so the crystal may be unstable against one.", "The crystal's structure is within 0.1 Å of space group R-3m.", "No lower state came from starting with parallel spins."]}, "run_times": {"relaxation_and_ground_state": ["The learned potential PET-MAD, first guess at the structure, which DFT may not use (7 atoms): 16 s on 4 vCPUs (AMD EPYC).", "r²SCAN single point, 5 runs (7 atoms): from 8 s (72 k-points, spin-polarised) to 18 s (300 k-points, spin-polarised, light settings) on 4 vCPUs (AMD EPYC), summing to 66 s.", "r²SCAN relaxation, 2 runs (7 atoms): 18 s (400 k-points, 9 steps) and 18 s (720 k-points, 6 steps) on 16 vCPUs.", "r²SCAN relaxation (7 atoms, 120 k-points, 5 steps): 14 s on 4 vCPUs (AMD EPYC).", "r²SCAN single point with band energies (7 atoms, 400 k-points, bands at 501 k-points): 11 s on 16 vCPUs (AMD EPYC).", "r²SCAN single point with density of states (7 atoms, 147 k-points, 1,176-point k-mesh for the density of states): 8 s on 16 vCPUs (AMD EPYC).", "r²SCAN+SOC single point with density of states (7 atoms, 147 k-points, 1,176-point k-mesh for the density of states): 25 s on 16 vCPUs (AMD EPYC).", "Together these used 28 vCPU-minutes."]}}